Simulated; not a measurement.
{"step": "CH3CH2I* → CH2CH2I* + H*", "covered_by": "Me-amd*, 4 in the cell, or 2.5 a nm²", "abbreviations": {"Me-amd": "N,N'-dimethylacetamidinate, C4H9N2"}, "face": "Rh(111)", "about": "Part of a network of reactions for the thermal atomic layer deposition of Rh on itself. The slab was cut from the crystal at rev-vdW-DF2's lattice (a = 3.811 Å), and is 6.6 Å thick, with its lowest 50% of atoms held. In rev-vdW-DF2's tests of this slab with Cl, CO and an adatom, a finer k-mesh than the energies' moved an energy of adsorption by up to 0.01 eV (0.6%), a wider cell (where the site was the same) by 0.04 eV (2.1%), and more held layers by 0.06 eV (3.0%), where the percentages are of those energies' mean size. The clean slab has no moment in rev-vdW-DF2, but r²SCAN+rVV10 has a magnetic state that is 3 meV an atom lower, which isn't used.", "method": "Plane-wave PAW DFT in our DFT code. rev-vdW-DF2 made the structures and vibrations, from starts that learned potentials proposed, and r²SCAN+rVV10, optB88-vdW and RPBE are single points on those structures. optB88-vdW is close kin to rev-vdW-DF2, so their agreement shows little. RPBE has no dispersion, so it binds large fragments too weakly, to the slab and to each other. A star marks what is adsorbed. Energies are electronic, with no zero-point energy unless they say so. PET-MAD ran with D3 dispersion. The slab is Rh100, with its lowest 50 atoms held, in a cell of 1.57 nm² by 25 Å, with a dipole correction. Its k-mesh is 2×2 shifted for structures and 3×3 for energies, which are extrapolated from a Gaussian smearing of 0.2 eV. Each energy had a search for lower electronic states. rev-vdW-DF2's also tested for a magnet, and the other methods have spin only where it found one. In a bond or a structure the slab's atoms are marked (s) and the layer's (l), and z is from the slab's highest atom under the layer alone. Atoms count as bonded within 1.22 times the sum of their covalent radii plus 0.1 Å, and hollows of different stacking aren't told apart. Wavenumbers are with the slab held still, so by the reduced mass the stretch of a bond to one of its atoms is too low, by up to about half where that atom is much the lighter. The layer is held still too, so the stretch of a heavy atom's bond to one of its light atoms can be several times too low. The layer's copies are spectators, and whatever the equation names is added to them. Every structure has that same count, which stay whole on the slab but are arranged anew, and its energy is taken against the layer alone, as its own search arranged it, which needn't be the lowest way. What is added can squeeze the spectators into the rest of a small cell, which can cost more than on a wide face at this coverage. Only a metal atom that is added, bare or in a complex, may bond to spectators, and not if one of its ligands is their like. Any other bond to one counts as another species, and so as another step. Whether such a layer would form, or last at a process's temperature, isn't tested here. Each reactant and product is at its lowest found, in a cell of its own with the whole layer.", "the_layer_alone_in_rev-vdW-DF2": {"copies_by_their_bonds": {"N to 1 Rh (×2)": 4}}, "search": "The learned potential PET-MAD began 18 scans and 40 guesses with the bonds half made, tried tops in 64 further arrangements of the spectators, and refined the lowest. DFT tried 3 of its lowest paths, and a lower one may exist. Moves between sites, of the spectators too, are taken to be faster than the step.", "known_errors": ["Against 15 barriers of small molecules on Ru, Rh, Ir and NiAl, derived from measurements (three are those of functionals that match molecular beams, one of them RPBE), the mean absolute error was 0.41 eV (46% of the mean size) in rev-vdW-DF2, 0.50 (55%) in r²SCAN+rVV10, 0.35 (39%) in optB88-vdW and 0.16 (18%) in RPBE. On average rev-vdW-DF2 put the 7 from the gas 0.56 eV (77%) too low, the 5 splittings on the surface 0.29 eV (31%) too low and the 3 recombinations 0.28 eV (22%) too high. In rev-vdW-DF2, 29 differences between them of over 0.2 eV (0.87 on average) were 58% off, and 86% had the right sign. So rev-vdW-DF2 missed our pass mark (0.2 eV and 25%, with differences under 50% off and 85% right in sign). RPBE met it. Trends between faces are barely tested. No measured case had a halogen, a precursor or a large ligand, or was on Mo or a silicide.", "That check is of clean faces. Among spectators only two values were checked, water's binding among O on Ru and CO's barrier to burning among O on Rh (with 0.44 of a layer, against the measured 0.5), and the mean absolute error was 0.18 eV (20% of the mean size) in rev-vdW-DF2, 0.33 (37%) in r²SCAN+rVV10, 0.18 (21%) in optB88-vdW and 0.27 (30%) in RPBE. These are too few for a pass.", "A lower arrangement may exist. A fragment that is no step's reactant has seldom had such a start.", "Of 161 random states and tops on covered faces, a search twice as long from another seed found one lower by over 0.1 eV for 29 (18%), by 1.12 eV at most, and only a higher one for 25. It found one for 1 of the 2 that had none.", "In 14 random cases with no spin in the narrower cells, VASP's r²SCAN+rVV10 gave the saddles' heights over their two ends within 0.008 eV of this program's on average (1.0% of their mean size), and 0.04 eV at worst."], "outcome": "The top is a saddle that was converged on DFT's forces, with a negative curvature along its mode. DFT relaxations from its two sides gave the structures before and after it. Those could stop at 0.05 eV/Å, so either may be a shelf and no true minimum.", "top_above_the_reactants_eV": {"covered": {"rev-vdW-DF2": 1.0, "optB88-vdW": 0.99, "RPBE": 1.04}, "clean": {"rev-vdW-DF2": 0.19, "r²SCAN+rVV10": 0.21, "optB88-vdW": 0.2, "RPBE": 0.26}}, "top_above_the_free_molecule_eV": {"covered": {"rev-vdW-DF2": -0.03, "r²SCAN+rVV10": -0.22, "optB88-vdW": -0.11, "RPBE": 1.51, "range": "1.73 eV, 370% of their mean size (0.19 eV without RPBE)", "signs": "differ, but only by RPBE's"}, "clean": {"rev-vdW-DF2": -1.15, "r²SCAN+rVV10": -1.36, "optB88-vdW": -1.12, "RPBE": -0.06}}, "rise_of_the_top_from_the_clean_face_eV": {"rev-vdW-DF2": 1.11, "r²SCAN+rVV10": 1.14, "optB88-vdW": 1.01, "RPBE": 1.57, "range": "0.56 eV, 46% of their mean size (0.13 eV without RPBE)", "signs": "agree"}, "rates": {"about": "By transition-state theory, at kT/h over the highest in free energy of the top and the two sides, with no tunnelling, diffusion or count of equivalent paths. Where two fragments meet, a constant is per site, and is to be multiplied by both coverages. The adsorbate's atoms vibrate harmonically on a rigid slab, with imaginary modes and those under 50 cm⁻¹ raised to that, which understates the entropy of what is loosely bound. They leave out the layer's own vibrations and the entropy of its arrangements. The products apart have no energy here, so no rise to them is counted.", "°C": [200, 300, 400], "forward": {"rev-vdW-DF2_zero_point_change_to_the_top_eV": -0.16, "rev-vdW-DF2_prefactor_over_the_top_at_300_°C_per_s": "2.5e+12", "log10_rate_constant_per_s": {"rev-vdW-DF2": [3.4, 5.0, 6.2], "r²SCAN+rVV10": [3.2, 4.8, 6.0], "optB88-vdW": [3.6, 5.1, 6.3], "RPBE": [3.0, 4.7, 5.9], "range": [0.6, 0.4, 0.4], "range_without_RPBE": [0.4, 0.3, 0.3]}}, "from_the_gas": {"about": "Of an ideal gas that is trapped at every collision, and then either leaves or takes this step, on 15 sites a nm². It assumes a free way to where the path begins, which may be a ready hole in the layer, so the real chance may be orders of magnitude lower.", "collisions_per_site_and_s_at_10_Pa": [6500.0, 5900.0, 5400.0], "log10_chance_per_collision_if_the_way_in_is_free": {"rev-vdW-DF2": [-2.2, -2.4, -2.4], "r²SCAN+rVV10": [-0.4, -0.8, -1.1], "optB88-vdW": [-1.4, -1.7, -1.9], "RPBE": [-18.7, -15.9, -14.0], "range": [18.3, 15.1, 12.9], "range_without_RPBE": [1.8, 1.6, 1.3]}}}, "in_rev-vdW-DF2": {"apart": {"CH3CH2I*": "I to 3 Rh", "H*": "H to 3 Rh"}, "along_the_path": {"before": {"eV_against_the_top_on_the_structures_mesh": -0.63, "parting_C1–H2_Å": 1.11, "bonded": "it lies clear of the slab"}, "top": {"eV_against_the_top_on_the_structures_mesh": 0.0, "parting_C1–H2_Å": 1.45, "bonded": "C to 1 Rh; H to 1 Rh"}, "after": {"eV_against_the_top_on_the_structures_mesh": -0.52, "parting_C1–H2_Å": 2.3, "bonded": "C to 1 Rh; H to 3 Rh"}}, "at_the_top": {"bonds_to_the_slab_Å": {"C1–Rh(s)": [2.31], "H2–Rh(s)": [1.68]}, "own_bonds_Å": {"C1–H3": 1.1, "C1–H4": 1.1, "C1–C5": 1.47, "C5–H6": 1.09, "C5–H7": 1.09, "C5–I8": 2.35}, "bader_charge_e": -0.23, "bader_charges_e": {"C1": -0.1, "H2": 0.02, "H3": 0.03, "H4": 0.04, "C5": -0.08, "H6": 0.05, "H7": 0.05, "I8": -0.24}, "work_function_eV": {"the_layer_alone": 3.09, "with_it": 3.69}, "wavenumbers_cm-1": "802i 17 30 74 117 120 134 248 327 529 706 783 998 1017 1070 1115 1206 1394 1415 1677 2937 2994 3016 3089", "to_the_nearest_spectators_Å": ["H6–H(l) 2.25", "H4–H(l) 2.66", "H7–H(l) 2.76"], "structure_Å": "C1 0.00 0.00 2.33; H2 0.57 -0.76 1.24; H3 0.46 -0.81 2.92; H4 -1.09 -0.10 2.38; C5 0.51 1.32 2.72; H6 -0.07 2.18 2.35; H7 1.59 1.47 2.62; I8 0.24 1.61 5.03; Rh(s) 0.17 0.36 0.05; H(l) 1.47 3.82 2.20; H(l) -3.61 -0.13 3.23; H(l) 3.86 -0.07 2.96"}}, "notes": ["CH2CH2I* has no energy on this layer, as no state was found in which both stay whole, with no bond between them that would count as another species.", "Some of the clean face's values are from a cell of another width.", "In RPBE the reactant lies above the free molecule at this structure, so barriers and rates from that state mean little there."], "run_times": ["a search for a fragment's layers with the learned potential PET-MAD (220 atoms): 6,507 s on 16 vCPUs (AMD EPYC).", "anneals by molecular dynamics, and relaxations with a learned potential, and not DFT (160 atoms): 91 s on one shared H100.", "relaxations with a learned potential, and not DFT (160 atoms): 2 s on one shared H100.", "rev-vdW-DF2 relaxation of a slab in our DFT code, 4 runs (160 atoms): 304 to 665 s each on 16 vCPUs (AMD EPYC).", "rev-vdW-DF2 single point on a slab in our DFT code, with a search for lower electronic states, 3 runs (160 to 168 atoms): 145 to 1,406 s each on 16 vCPUs (AMD EPYC, Intel Xeon).", "a search for a fragment's poses with the learned potential PET-MAD (108 atoms): 525 s on 16 vCPUs (Intel Xeon).", "a search for a step's saddles with the learned potential PET-MAD, 2 runs (108 to 168 atoms): 1,815 to 2,102 s each on 16 vCPUs (Intel Xeon).", "a search for a fragment's poses among spectators with the learned potential PET-MAD (168 atoms): 943 s on 16 vCPUs (AMD EPYC).", "rev-vdW-DF2 search for a saddle and its ends in our DFT code, with the learned potential PET-MAD choosing the steps (168 atoms): 8,282 s on 16 vCPUs (Intel Xeon).", "r²SCAN+rVV10 single point on a slab in our DFT code, with a search for lower electronic states, 2 runs (160 to 168 atoms): 426 to 1,121 s each on 16 vCPUs (AMD EPYC, Intel Xeon).", "optB88-vdW single point on a slab in our DFT code, with a search for lower electronic states, 2 runs (160 to 168 atoms): 123 to 170 s each on 16 vCPUs (AMD EPYC, Intel Xeon).", "RPBE single point on a slab in our DFT code, with a search for lower electronic states, 2 runs (160 to 168 atoms): 138 to 175 s each on 16 vCPUs (AMD EPYC, Intel Xeon).", "rev-vdW-DF2 force constants of an adsorbate by finite differences in our DFT code, 2 runs (168 atoms): 966 to 1,948 s each on 16 vCPUs (AMD EPYC, Intel Xeon)."]}